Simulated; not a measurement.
{"formula": "Cs2AgVS4", "space_group": "Fddd", "property": "the gap in a hybrid whose share of exact exchange follows the crystal's screening", "method": {"name": "a dielectric-dependent hybrid, starting from the crystal as relaxed in r²SCAN+rVV10", "program": "dft", "run_in": "DD-r²SCANH with spin–orbit coupling", "in_general": "DD-r²SCANH is r²SCAN with a share 1/ε∞ of exact exchange at every range. Elements beyond Ni bring spin–orbit coupling, except beside some lanthanides. Zero-point motion, narrowing wide gaps by up to 1 eV, is omitted. Allowing for both, over 39 solids (Riemelmoser et al., 2026, Nat. Commun. 17, 8323) its mean error was 0.1 eV for gaps under 4.5 eV and 0.4 above. HSE06 rivals it only below 2 eV. The DFT code gives the permittivity and the levels, and our own scripts find the band edges among them.", "caveats": ["This hybrid has no fitted number, but its authors chose r²SCAN as its base by agreement with measured band gaps, and this crystal may have been among those compared."]}, "values": {"band_gap_by_DD-r²SCANH_in_eV": 3.25, "excess_of_the_least_direct_gap_over_the_band_gap_by_DD-r²SCANH_in_eV": 0.21, "electronic_permittivity_by_r²SCAN": 4.14}, "structure": {"origin_choice": 2, "cell": {"a": 5.812, "b": 13.916, "c": 23.981}, "sites": [["Cs", "16g", 0.125, 0.125, 0.4448], ["Ag", "8a", 0.125, 0.125, 0.125], ["V", "8b", 0.125, 0.125, 0.625], ["S", "32h", 0.0799, 0.2823, 0.9283]], "relaxed_in": "r²SCAN+rVV10", "starting_structure": "a measured one from the Crystallography Open Database"}, "notes_on_the_results": {"notes": ["The DFT code calculated the crystal as relaxed in r²SCAN+rVV10, with no atom moved, in the dielectric-dependent hybrid DD-r²SCANH, which here is r²SCAN with 24.1% exact exchange at every range.", "That share is the inverse of the electronic permittivity, which by perturbation theory in r²SCAN is 4.14, the mean of the principal values 3.62, 3.81 and 4.99.", "Band gap in DD-r²SCANH, with spin–orbit coupling: 3.25 eV, indirect, from a point near k = (0.52, 0, 0.05) to a point near k = (0, 0.67, 0). The least direct gap is 3.46 eV, at a point near k = (0.52, 0, 0.05). Without the coupling the band gap is the same. The change that the coupling makes was found on a coarser k-mesh. Here k is in the reciprocal axes of the conventional cell."]}, "run_times": {"this_calculation": ["r²SCAN DFPT permittivity and Born charges with their ground state (16 atoms, 40 k-points, 40-point k-mesh for the density and further k-points of its own for the field's response): 18 s on 16 vCPUs (Intel Xeon).", "r²SCAN-based global hybrid single point with band energies, 2 runs (16 atoms): 78 s (15 k-points, bands at 5 k-points) and 2.8 min (24 k-points, bands at 1 k-point) on 16 vCPUs.", "r²SCAN+SOC single point with band energies (16 atoms, 20 k-points, with a search for the band edges over many further k-points): 19 s on 16 vCPUs (AMD EPYC).", "r²SCAN-based global hybrid+SOC single point with band energies (16 atoms, 15 k-points, bands at 2 k-points): 4.3 min on 32 vCPUs (AMD EPYC).", "Together these used 3.6 vCPU-hours."]}}